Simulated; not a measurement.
{"series": "Sn in place of Cd at the dislocations of CdTe", "what_changes": "the dislocation", "about": "These values are gathered from the members' own records, and the series may have further members that aren't given here. A pair of members is compared in the methods that have both. The methods disagree on it if two put it in opposite orders, each by more than any stated margin, and it's otherwise too close to tell if one is within that margin. Signs are counted likewise. A percentage is null where the mean size is within the margin. Agreement between methods doesn't show that they're right.", "quantities": [{"quantity": "the binding energy at the best place found, with the Fermi level at mid-gap unless a note says otherwise, in eV (positive for attraction)", "methods_and_checks": ["Plane-wave PAW DFT, on periodic arrays of dislocations 1 to 4 nm apart. r²SCAN relaxed the structures, and the other methods are single points. This kind of calculation missed its small check against measurements. In Si, r²SCAN binds neutral O 44% and neutral B 90% more strongly than measured, and neutral Au 53% more weakly, though measurements average over sites. A weaker check of sites, mostly against images of nitride alloys, passed with 9 of 10: in eight cases in GaN, AlN and diamond (four from one experiment) r²SCAN puts the solute on the observed side of the core, as its size alone would, and in GaN it picks the dislocation that gathers more Al, but not the one that gathers more Mg. Binding energies in other hosts, and the charge levels, are unchecked."], "members": [{"member": "30° Shockley partial (Cd core)", "note": "Its charge is 0 at the core and +1 in the perfect crystal.", "r²SCAN": 0.92, "HSE06": 0.82, "dielectric-dependent r²SCAN hybrid": 0.91}, {"member": "30° Shockley partial (Te core)", "note": "Its charge is +2 at the core and +1 in the perfect crystal. Its Fermi level is 57% of the way up the gap. Its record lists doubts."}, {"member": "Frank partial of interstitial type (Cd core)", "note": "Its charge is +2 at the core and 0 in the perfect crystal. Its Fermi level is 65% of the way up the gap. Its record lists doubts.", "r²SCAN": 1.35, "HSE06": 1.44, "dielectric-dependent r²SCAN hybrid": 1.28}, {"member": "Frank partial of interstitial type (Te core)", "note": "Its charge is 0 at the core and +1 in the perfect crystal.", "r²SCAN": 0.93, "HSE06": 0.88, "dielectric-dependent r²SCAN hybrid": 0.95}, {"member": "perfect screw dislocation (shuffle set)", "note": "Its charge is 0 at the core and +1 in the perfect crystal.", "r²SCAN": 0.83, "dielectric-dependent r²SCAN hybrid": 0.85}]}]}